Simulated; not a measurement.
{"formula": "MnUI6", "space_group": "P-31m", "property": "Bader charges", "method": {"name": "r²SCAN+U+rVV10 (U = 1.7 eV on Mn), with Bader's analysis of the density", "program": "our DFT code", "known_error": "In our tests on over 100 crystals, our DFT code's and VASP's mean charges of an element differed by 0.01 e in the median, and by about 0.3 e at most, in perchlorates, where our DFT code's match a calculation with all the electrons."}, "notes": ["A Bader charge is not an oxidation state: in a salt it's usually smaller, and in an alloy it also counts how the atoms share the space.", "Our own script averages the atoms' charges, and gives any maximum of the density on a bond between two like atoms of a non-metal or metalloid to those atoms.", "The values leave out spin–orbit coupling.", "The remaining notes are on the crystal's structure and ground state.", "A partly filled 5f shell has several states in r²SCAN, and a calculation can end in one that is up to 0.1 eV per atom above the lowest, with another gap and another ranking of the magnetic orders. An order of the 5f electrons can distort a crystal far more here than it really does: in our tests it strained a cubic one by 3.5%.", "The ground state's moments on uranium are the spins alone, without the orbital moments that spin–orbit coupling brings. The real moments on uranium, and their order, may be quite different, or they may vanish.", "r²SCAN puts the filled 5f levels of uranium too high and the empty ones too low, so the real gap may be much wider than r²SCAN's, as it was by 1.5 to 2 eV in our tests of three dioxides.", "With spin–orbit coupling a gap in r²SCAN+U+rVV10 is usually too narrow, so it needn't be nearer the real one than the gap without.", "r²SCAN+U+rVV10 can choose the wrong magnetic order, or give one to a crystal that really has none."], "caution": "The crystal's structure or ground state is in some doubt; see the notes after the results.", "structure": {"cell": {"a": 7.269, "c": 7.154}, "sites": [["Mn", "1a", 0, 0, 0], ["U", "1b", 0, 0, 0.5], ["I", "6k", 0.3254, 0, 0.24]], "relaxed_in": "r²SCAN+U+rVV10 (U = 1.7 eV on Mn)", "starting_structure": "a calculated one from the Alexandria database"}, "values": {"mean_charges_e": {"Mn": 1.18, "U": 1.96, "I": -0.52}, "mean_basin_volumes_Å3": {"Mn": 13.5, "U": 21.5, "I": 48.3}}, "ground_state": {"method": "r²SCAN+U+rVV10", "program": "our DFT code", "energy_above_hull_meV_per_atom": 3, "magnetic_order": "antiferromagnetic", "kind_of_order_is_decided_in_this_method": false}, "notes_on_the_results": {"notes": ["The remaining notes are on the crystal's structure and ground state.", "The crystal's relaxation began in space group C2/m with 8 atoms in the primitive cell, and ended within 0.03 Å of the higher symmetry of space group P-31m.", "The magnetic order is undecided, since the lowest states are too close to rank with confidence.", "The gap depends on the order: in r²SCAN+U+rVV10 and on the same k-points, another state, with a net moment of 3.0 μB per formula unit, has a gap that is 0.06 eV narrower.", "The ground state's band edges weren't searched for again with spin–orbit coupling, so its gap with that may be too wide."]}, "run_times": {"this_property": ["Our DFT code, r²SCAN+U+rVV10 single point with Bader charges, with its SCF unconverged (16 atoms, 96 k-points, spin-polarised): 18 min on 16 vCPUs (Intel Xeon).", "Our DFT code, r²SCAN+U+rVV10 single point with Bader charges (16 atoms, 96 k-points, spin-polarised): 45 min on 32 vCPUs (Intel Xeon).", "Together these used 29 vCPU-hours."]}}